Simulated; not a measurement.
{"material": "amorphous Hf₀.₅Mg₀.₅O₁.₂₉N₀.₁₄ on GaN", "family": "amorphous insulators on GaN and silicon carbide", "design": {"channel": "GaN", "host": "Mg", "guest": "Hf", "share": 0.5, "nitrogen": 0.1}, "what": "one cell of amorphous Hf₀.₅Mg₀.₅O₁.₂₉N₀.₁₄", "formula": "Hf23Mg23N6O60", "method": "Quenched from the melt with the learned potential PET-MAD, which also gave the vibrations, and relaxed with its cell in r²SCAN (our DFT code). The gap with vibrations is from one snapshot, so its difference from the gap at rest is noisy. A gap is at Γ. It passes over one filled level for every 20 anions, and up to as many empty ones that are spread over fewer than ten atoms. The optical permittivity is from r²SCAN in VASP.", "check_against_measurements": {"summary": "Barriers for holes were compared with 18 photoemission values from three groups, mostly of simple oxides on GaN. A change of insulator within one group's values was 0.63 eV off, against 1.03 eV for predicting no change, but among the metal oxides alone it was hardly better than predicting no change. Barriers for electrons failed the same check (1.6 eV off, no better than no change), and oxynitrides, the interface's own dipole and the other properties are unchecked.", "properties": {"barrier for holes": {"bar": "missed, with an error in a change of 0.63 eV, where 0.5 was allowed and predicting no change gives 1.03", "least_change_taken_as_resolved": "0.65 eV"}}, "failed": {"barrier for electrons": "an error in a change of 1.63 eV, against a bar of 0.50 and 1.60 for predicting no change"}}, "known_limit": "Against 12 measured cases on GaN and SiC, ten of this method's conduction edges were within about 0.8 eV, as often high as low. MgO's was about 3 eV too low, and that of an oxide of Al and Ti 1.5 eV too high. So a change in the barrier for electrons between insulators was no better than predicting none.", "caveats": ["By our own rule, a cell is partly crystallised if its cations' strongest Bragg peak is over half a perfect crystal's. Glassy ones have 0.15 to 0.4 of it, and some lie between.", "The hybrid's gaps of these glasses can miss those of real films by about 2 eV either way. Silica's is 9.9 eV against a measured 8.9 (Afanas'ev and Stesmans, 2000), and MgO's barriers on GaN are 2.3 eV for holes and 0.1 for electrons, against a measured 1.2 and 2.8 (Supardan and colleagues, 2019)."], "quench_ps": 13.8, "partly_crystallised": false, "density_g_cm3": 6.862, "optical_permittivity_zz": 3.771, "gap_ev": {"r2scan": 3.692, "hse06": 4.627, "dielectric_dependent_pbe0": 5.494, "dielectric_dependent_pbe0_with_vibrations": 5.28}, "cations": {"Hf": {"anions_around": 6.043, "median_bond_angstrom": 2.102}, "Mg": {"anions_around": 5.0, "median_bond_angstrom": 2.064}}, "largest_force_left_ev_angstrom": 0.048, "structure_from_learned_potential": {"lattice_angstrom": [[11.153, 0.0, 0.0], [0.0, 11.153, 0.0], [0.0, 0.0, 11.153]], "sites_fractional": [["Mg", 0.1353, 0.916, 0.4225], ["Hf", 0.687, 0.6714, 0.9796], ["O", 0.0279, 0.771, 0.4026], ["Mg", 0.5005, 0.1011, 0.109], ["N", 0.9732, 0.5389, 0.1735], ["O", 0.6044, 0.9811, 0.2408], ["Mg", 0.3117, 0.8607, 0.6433], ["Mg", 0.7066, 0.0477, 0.3734], ["Mg", 0.7424, 0.8871, 0.1548], ["O", 0.6687, 0.8716, 0.9731], ["Hf", 0.2247, 0.4141, 0.4173], ["O", 0.2034, 0.3335, 0.736], ["O", 0.1853, 0.9139, 0.9545], ["O", 0.1823, 0.3952, 0.0273], ["O", 0.6327, 0.1802, 0.006], ["O", 0.7948, 0.7124, 0.1337], ["O", 0.8613, 0.1764, 0.4203], ["O", 0.9463, 0.2406, 0.6623], ["O", 0.4356, 0.3187, 0.9288], ["Mg", 0.3399, 0.6707, 0.4204], ["O", 0.3516, 0.3135, 0.5133], ["O", 0.0482, 0.5379, 0.6628], ["O", 0.304, 0.5624, 0.8238], ["Mg", 0.1464, 0.4846, 0.8574], ["O", 0.532, 0.6947, 0.8731], ["Mg", 0.0876, 0.6563, 0.2663], ["N", 0.4304, 0.1193, 0.7161], ["O", 0.0558, 0.7807, 0.1388], ["O", 0.9928, 0.9714, 0.5495], ["Mg", 0.9792, 0.6993, 0.7842], ["O", 0.9849, 0.2259, 0.1371], ["Hf", 0.4126, 0.6404, 0.1763], ["Mg", 0.7811, 0.9521, 0.8658], ["Hf", 0.8029, 0.1881, 0.0456], ["O", 0.6198, 0.5933, 0.5457], ["Mg", 0.5718, 0.5228, 0.3866], ["Hf", 0.3342, 0.3329, 0.0967], ["Hf", 0.9408, 0.0877, 0.2551], ["O", 0.9871, 0.3976, 0.8876], ["Hf", 0.9661, 0.4062, 0.5794], ["Hf", 0.8747, 0.8499, 0.4752], ["Mg", 0.8035, 0.1729, 0.735], ["O", 0.3613, 0.8637, 0.8169], ["O", 0.9531, 0.899, 0.8458], ["O", 0.8684, 0.0113, 0.0882], ["O", 0.3294, 0.7339, 0.0286], ["Hf", 0.4473, 0.9212, 0.3047], ["O", 0.5541, 0.7221, 0.1091], ["O", 0.6842, 0.0401, 0.7469], ["Mg", 0.3149, 0.4601, 0.6778], ["Hf", 0.2298, 0.1213, 0.2452], ["O", 0.4077, 0.5238, 0.3279], ["O", 0.4642, 0.0373, 0.9371], ["O", 0.7055, 0.919, 0.5158], ["Hf", 0.2129, 0.8496, 0.1301], ["Hf", 0.4713, 0.515, 0.888], ["O", 0.4106, 0.9208, 0.1311], ["Hf", 0.2954, 0.0337, 0.8487], ["Hf", 0.4632, 0.2573, 0.377], ["N", 0.2665, 0.3052, 0.2732], ["Hf", 0.4782, 0.845, 0.9669], ["O", 0.8808, 0.1272, 0.8893], ["O", 0.766, 0.1847, 0.227], ["O", 0.3904, 0.0969, 0.3323], ["N", 0.6456, 0.4987, 0.9485], ["O", 0.8432, 0.6505, 0.892], ["Mg", 0.8166, 0.4662, 0.869], ["O", 0.5719, 0.1215, 0.4637], ["Mg", 0.0075, 0.1489, 0.5164], ["O", 0.7737, 0.7067, 0.4014], ["Mg", 0.6255, 0.3901, 0.0946], ["Hf", 0.1112, 0.6712, 0.5484], ["N", 0.8594, 0.4608, 0.4358], ["Mg", 0.9639, 0.6746, 0.0359], ["O", 0.4236, 0.4956, 0.0738], ["O", 0.1319, 0.124, 0.8856], ["O", 0.4868, 0.7488, 0.3513], ["Hf", 0.0051, 0.3932, 0.0711], ["O", 0.3152, 0.1515, 0.0863], ["Hf", 0.5596, 0.026, 0.6135], ["Hf", 0.8255, 0.5893, 0.2672], ["O", 0.2748, 0.5588, 0.5424], ["Hf", 0.0256, 0.0114, 0.9732], ["N", 0.6108, 0.3528, 0.4553], ["Hf", 0.7649, 0.3245, 0.3626], ["O", 0.0879, 0.0912, 0.3662], ["O", 0.2593, 0.7021, 0.2493], ["O", 0.6904, 0.4723, 0.2476], ["O", 0.8164, 0.3631, 0.0394], ["Mg", 0.7997, 0.6052, 0.5521], ["O", 0.9132, 0.7298, 0.6113], ["O", 0.0842, 0.641, 0.9144], ["Mg", 0.285, 0.206, 0.6415], ["O", 0.8029, 0.4702, 0.6799], ["O", 0.4718, 0.8808, 0.562], ["O", 0.242, 0.7948, 0.4979], ["O", 0.4858, 0.4459, 0.719], ["Mg", 0.2323, 0.7253, 0.8679], ["O", 0.2149, 0.0225, 0.6802], ["O", 0.6646, 0.2777, 0.7423], ["Hf", 0.5363, 0.1961, 0.8458], ["O", 0.1031, 0.5471, 0.4034], ["O", 0.8463, 0.9455, 0.3141], ["Hf", 0.6333, 0.4204, 0.6277], ["O", 0.2543, 0.9335, 0.2925], ["O", 0.098, 0.3118, 0.494], ["O", 0.1417, 0.7706, 0.707], ["Mg", 0.0625, 0.9291, 0.7039], ["O", 0.5081, 0.2825, 0.1973], ["Mg", 0.0591, 0.2578, 0.8038], ["Mg", 0.6006, 0.7686, 0.4938], ["O", 0.0993, 0.0214, 0.1462]]}, "structure_after_r2scan": {"lattice_angstrom": [[11.225, 0.118, 0.027], [0.118, 11.173, -0.045], [0.027, -0.045, 11.015]], "sites_fractional": [["Mg", 0.1366, 0.916, 0.4264], ["Hf", 0.6881, 0.6711, 0.9755], ["O", 0.0299, 0.7745, 0.4062], ["Mg", 0.5009, 0.0973, 0.1127], ["N", 0.9706, 0.5404, 0.173], ["O", 0.6027, 0.9726, 0.2458], ["Mg", 0.3177, 0.8687, 0.6359], ["Mg", 0.7063, 0.0504, 0.3684], ["Mg", 0.7456, 0.8874, 0.1561], ["O", 0.6676, 0.8711, 0.9726], ["Hf", 0.2227, 0.4136, 0.4167], ["O", 0.2057, 0.3319, 0.7404], ["O", 0.1872, 0.911, 0.9526], ["O", 0.1806, 0.3951, 0.0317], ["O", 0.6331, 0.1746, 0.0062], ["O", 0.7925, 0.7128, 0.1334], ["O", 0.8665, 0.1842, 0.4221], ["O", 0.9466, 0.2436, 0.6655], ["O", 0.4372, 0.3155, 0.9265], ["Mg", 0.3388, 0.6657, 0.4202], ["O", 0.3515, 0.317, 0.5162], ["O", 0.0449, 0.5378, 0.6614], ["O", 0.3024, 0.5618, 0.8238], ["Mg", 0.1479, 0.4847, 0.8628], ["O", 0.5343, 0.6958, 0.8659], ["Mg", 0.0851, 0.6589, 0.2654], ["N", 0.4305, 0.1162, 0.7147], ["O", 0.056, 0.7849, 0.1375], ["O", 0.9886, 0.9746, 0.5564], ["Mg", 0.9787, 0.7, 0.7852], ["O", 0.9803, 0.2268, 0.1445], ["Hf", 0.4131, 0.6396, 0.1753], ["Mg", 0.7801, 0.9532, 0.8661], ["Hf", 0.8009, 0.1868, 0.0489], ["O", 0.6203, 0.5983, 0.5462], ["Mg", 0.568, 0.5267, 0.3865], ["Hf", 0.3351, 0.331, 0.0939], ["Hf", 0.944, 0.0875, 0.26], ["O", 0.9879, 0.3982, 0.8902], ["Hf", 0.9644, 0.4071, 0.5773], ["Hf", 0.8758, 0.8529, 0.4809], ["Mg", 0.8042, 0.1735, 0.7348], ["O", 0.3631, 0.8643, 0.8114], ["O", 0.9523, 0.8955, 0.8485], ["O", 0.871, 0.0103, 0.0914], ["O", 0.3311, 0.7312, 0.026], ["Hf", 0.4465, 0.9187, 0.3162], ["O", 0.5532, 0.7153, 0.104], ["O", 0.6823, 0.0428, 0.747], ["Mg", 0.3155, 0.4555, 0.6773], ["Hf", 0.2327, 0.1211, 0.247], ["O", 0.4042, 0.5161, 0.3289], ["O", 0.4638, 0.0338, 0.9382], ["O", 0.7043, 0.9197, 0.5186], ["Hf", 0.2149, 0.8484, 0.1317], ["Hf", 0.4711, 0.5221, 0.8859], ["O", 0.4101, 0.914, 0.1351], ["Hf", 0.2968, 0.0339, 0.8483], ["Hf", 0.4631, 0.2623, 0.3762], ["N", 0.2677, 0.3024, 0.2733], ["Hf", 0.4785, 0.8445, 0.9667], ["O", 0.8775, 0.1239, 0.8908], ["O", 0.7596, 0.1789, 0.2315], ["O", 0.3948, 0.0987, 0.332], ["N", 0.6459, 0.499, 0.9426], ["O", 0.8451, 0.648, 0.8914], ["Mg", 0.8187, 0.465, 0.8687], ["O", 0.5765, 0.1295, 0.4633], ["Mg", 0.0099, 0.1506, 0.5203], ["O", 0.7756, 0.7111, 0.4017], ["Mg", 0.6194, 0.3936, 0.0916], ["Hf", 0.1128, 0.6707, 0.5504], ["N", 0.857, 0.4619, 0.4323], ["Mg", 0.9632, 0.6764, 0.0366], ["O", 0.4267, 0.4921, 0.0738], ["O", 0.1273, 0.1188, 0.8832], ["O", 0.4878, 0.7369, 0.3459], ["Hf", 0.0035, 0.3913, 0.0741], ["O", 0.3143, 0.1501, 0.0841], ["Hf", 0.5622, 0.0292, 0.607], ["Hf", 0.8223, 0.5889, 0.2677], ["O", 0.2713, 0.5581, 0.5439], ["Hf", 0.0254, 0.007, 0.9752], ["N", 0.6097, 0.357, 0.4552], ["Hf", 0.7624, 0.3266, 0.36], ["O", 0.0912, 0.089, 0.3708], ["O", 0.2572, 0.6994, 0.2488], ["O", 0.6877, 0.475, 0.2454], ["O", 0.8142, 0.3608, 0.0406], ["Mg", 0.7986, 0.6072, 0.5543], ["O", 0.9077, 0.7311, 0.6144], ["O", 0.0849, 0.6423, 0.9157], ["Mg", 0.2856, 0.2056, 0.6396], ["O", 0.8037, 0.4694, 0.6799], ["O", 0.4674, 0.8966, 0.5292], ["O", 0.244, 0.7921, 0.4996], ["O", 0.4856, 0.4496, 0.7168], ["Mg", 0.2298, 0.726, 0.8665], ["O", 0.2164, 0.0229, 0.6761], ["O", 0.6629, 0.2778, 0.7402], ["Hf", 0.5392, 0.1915, 0.8444], ["O", 0.1012, 0.5471, 0.4016], ["O", 0.8484, 0.9479, 0.3179], ["Hf", 0.6342, 0.4239, 0.6288], ["O", 0.258, 0.9328, 0.2976], ["O", 0.1002, 0.3112, 0.4958], ["O", 0.1372, 0.7707, 0.708], ["Mg", 0.0647, 0.9313, 0.7085], ["O", 0.5077, 0.281, 0.1952], ["Mg", 0.0616, 0.259, 0.8043], ["Mg", 0.6076, 0.7686, 0.4826], ["O", 0.1026, 0.0223, 0.1478]]}, "run_times": ["r²SCAN and HSE06 on the channel's crystal in our DFT code (4 atoms): 11 s on 16 vCPUs (Intel Xeon).", "melt, quench and vibrations of the glass with PET-MAD, 6 runs (112 atoms): 1,973 to 2,738 s each on 4 vCPUs (AMD EPYC).", "r²SCAN relaxation of the glass in our DFT code, 6 runs (112 atoms): 167 to 360 s each on 16 vCPUs (AMD EPYC, Intel Xeon).", "levels of the glass in our DFT code, once with HSE06 and twice with dielectric-dependent PBE0, 6 runs (112 atoms): 385 to 897 s each on 16 vCPUs (AMD EPYC, Intel Xeon).", "melt and quench of the insulator on the channel with PET-MAD, 10 runs (293 atoms): 694 to 1,931 s each on 16 vCPUs (AMD EPYC, Intel Xeon).", "r²SCAN relaxation of the stack in our DFT code, 10 runs (383 atoms): 465 to 1,426 s each on 16 vCPUs (Intel Xeon)."]}